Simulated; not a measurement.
{"formula": "TiSnO4", "space_group": "I-4m2", "property": "refractive index and optical absorption", "method": {"name": "r²SCAN by independent particles, moved to HSE06's gap, without excitons, local fields, phonons or spin–orbit coupling", "program": "dft", "known_error": "In our tests on 54 crystals with direct gaps over 1.2 eV, it missed the refractive index measured below the gap by 3% on average, while Abbe numbers were about a quarter too high, and absorption near the edge was often only half the measured."}, "notes": ["The onsets share the error of HSE06's gap. In our tests on 25 oxides of early transition metals to which it gave 2 to 4 eV, HSE06 missed the measured gap, mostly an edge of absorption, by 0.4 eV on average, and was usually too wide.", "Coordinates of k are in the reciprocal axes of the conventional cell.", "The remaining notes are on the crystal's structure and ground state.", "The gap in r²SCAN is typically 20 to 30% too narrow, by our tests."], "structure": {"cell": {"a": 3.853, "c": 10.197}, "sites": [["Ti", "2a", 0, 0, 0], ["Sn", "2c", 0, 0.5, 0.25], ["O", "4e", 0, 0, 0.1954], ["O", "4f", 0, 0.5, 0.0424]], "relaxed_in": "r²SCAN", "starting_structure": "a calculated one from the Alexandria database"}, "values": {"refractive_index_at_long_wavelengths": 2.07, "electronic_permittivity": 4.3, "refractive_index_at_589_nm": 2.14, "refractive_index_at_589_nm_by_polarisation": {"across c": 2.15, "along c": 2.11}, "birefringence_at_long_wavelengths": 0.021, "birefringence_at_589_nm": 0.036, "abbe_number": 22, "onset_of_direct_absorption_at_1_per_μm_eV": 4.32, "onset_above_band_gap_eV": 0.36, "onset_of_direct_absorption_at_10_per_μm_eV": 4.44, "direct_absorption_at_589_nm_per_μm": 0, "efficiency_of_an_ideal_solar_cell_0.5_μm_thick_by_direct_absorption_percent": 0.0}, "ground_state": {"method": "r²SCAN", "program": "dft", "energy_above_hull_meV_per_atom": 82, "magnetic_order": "none"}, "notes_on_the_results": {"notes": ["Every transition is moved up by 1.19 eV, which makes the least direct gap 4.32 eV, as in HSE06. The band gap in HSE06 is 3.96 eV, and without phonons nothing is absorbed between the two.", "The transition across r²SCAN's least direct gap, at the zone-boundary point k = (0, 0, 1), is allowed: its Kane energy 2|p|²/m is 1.87 eV, as a mean over polarisations (2.8 across c and 0.00 along c). That is summed over the 2 transitions within about 0.03 eV of the lowest.", "Some polarisation reaches 1 per μm at 4.32 eV, and at 4.59 eV all of them do, a spread of 0.27 eV. By axis, it is first reached at 4.32 eV across c and 4.59 eV along c.", "Up to 11 eV, the mean ε₂, smoothed, has peaks of 7.4 at 5.7 eV and 5.7 at 8.8 eV.", "The remaining notes are on the crystal's structure and ground state.", "Another structure of this formula, one from the Materials Project in space group Cmmm, lies 56 meV per atom below the crystal."]}, "run_times": {"this_property": ["HSE06 single point with band energies (6 atoms, 147 k-points, bands at 9 k-points): 9 s on 16 vCPUs (AMD EPYC).", "r²SCAN single point with independent-particle optics, 2 runs (6 atoms, 200 k-points): 6 s (1 k-point for the optics, 15 empty bands) and 26 s (23 empty bands) on 4 vCPUs (AMD EPYC).", "Together these used 4.5 vCPU-minutes."]}}